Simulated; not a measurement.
{"formula": "LaPt2GeSb", "space_group": "P2_1/m", "property": "band gap", "method": {"name": "HSE06, without phonons or spin–orbit coupling, but for the values that name the coupling", "program": "dft", "known_error": "In our tests HSE06 closed several narrow gaps, of up to 0.3 eV, and an optical one of 0.75 eV. A zero can also be false where the real crystal has a lower symmetry."}, "structure": {"cell": {"a": 4.559, "b": 4.537, "c": 10.221, "beta": 91.4}, "sites": [["La", "2e", 0.2363, 0.25, 0.2609], ["Pt", "2e", 0.2533, 0.25, 0.6063], ["Pt", "2e", 0.7993, 0.25, 0.0051], ["Ge", "2e", 0.7483, 0.25, 0.4999], ["Sb", "2e", 0.2899, 0.25, 0.8646]], "relaxed_in": "r²SCAN", "starting_structure": "a guess, made by putting other elements into another crystal's structure, and relaxing or resizing it with learned potentials"}, "values": {"band_gap_eV": 0.0, "band_gap_with_spin_orbit_eV": 0.0}, "ground_state": {"method": "r²SCAN", "program": "dft", "energy_above_hull_meV_per_atom": 0, "band_gap_eV": 0.0, "band_gap_with_spin_orbit_eV": 0.0, "magnetic_order": "none"}, "notes_on_the_results": {"notes": ["When HSE06 is made self-consistent with spin–orbit coupling, there is still no gap.", "The remaining notes are on the crystal's structure and ground state.", "The crystal's relaxation began in space group P-1 with 10 atoms in the primitive cell, and ended within 0.03 Å of the higher symmetry of space group P2_1/m."]}, "run_times": {"this_property": ["HSE06 single point with band energies (10 atoms, 72 k-points, bands at 11 k-points): 35 s on 16 vCPUs (AMD EPYC).", "r²SCAN+SOC single point with band energies (10 atoms, 128 k-points, with a search for the band edges over many further k-points): 72 s on 16 vCPUs (AMD EPYC).", "HSE06+SOC single point with band energies (10 atoms, 72 k-points, bands at 4 k-points): 3.5 min on 32 vCPUs (AMD EPYC).", "Together these used 2.3 vCPU-hours."]}}